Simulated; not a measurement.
{"material": "amorphous Hf₀.₆Zr₀.₄O₂ on InGaAs₂", "family": "amorphous oxides melted in DFT on cubic channels", "design": {"channel": "InGaAs2", "host": "Hf", "guest": "Zr", "share": 0.4, "nitrogen": 0}, "what": "band alignment of amorphous Hf₀.₆Zr₀.₄O₂ and InGaAs₂(001), as the mean of 4 stacks", "method": "A stack is periodic, with two abrupt interfaces on InGaAs₂(001), and has no native oxide, interlayer, hydrogen or fixed charge. Both of the channel's faces end in Ga and In. The insulator has just enough extra anions to take the electrons of the faces' cut bonds. The channel is an unstrained, ordered cell of eight atoms, and not a random alloy. The insulator was first melted and quenched between the faces by the learned potential PET-MAD. It was melted again by Langevin dynamics in r²SCAN (420 eV, Γ point, steps of 3 fs, every mass set to 25 u), for 3.6 ps at 4500 K, and cooled over 8.1 ps. The channel was held as the potential had left it, and its outer three planes were freed below 1100 K. Then r²SCAN relaxed it for up to about eight steps at one k-point, with the channel's inner planes held, and lined up the two sides by the potentials at their atoms. The insulator's edges are medians over 6 cells of the glass alone, which PET-MAD quenched and r²SCAN relaxed. They are from PBE0 with 1/ε∞ of exact exchange, in one snapshot of PET-MAD's zero-point and 300 K vibrations. The channel's edges are HSE06's at r²SCAN's lattice, with the valence edge raised as spin–orbit coupling raises r²SCAN's. The code is our DFT code, but for the channel's lattice and spin–orbit shift and the glass's ε∞, which are VASP's. The optical permittivity is from r²SCAN in VASP.", "check_against_measurements": {"summary": "This method failed its check, on eight pairs whose measured values were already known, all by internal photoemission in one group. The insulator's conduction edge over the channel's valence edge was 0.46 eV off about its mean miss (root mean square), where 0.35 was asked. The same stacks gave about 0.6 without the DFT melt, and one value for every pair would give 0.22. The edge lay 0.4 eV too low on silicon, on average, with ZrO₂'s 0.9 eV too low, and 0.4 eV too high on Ge and GaAs. Barriers for holes weren't scored. The channel's gap, which the barrier for electrons subtracts, is unchecked, as are the density, the permittivity and the bonds.", "properties": {}}, "caveats": ["The channel's faces keep much of the shape that the potential gave them. In trials, about three quarters of silicon's bonds to the insulator outlasted the DFT melt, and a third of Ge's and GaAs's. A silica-rich glass may melt only in part, as half or more of a silica layer's bonds outlasted it too.", "A stack has a gap if r²SCAN gives it over 0.3 eV at its one k-point. The others are averaged in, and the mean is unsound if they are the majority.", "By our own rule, a cell is partly crystallised if its cations' strongest Bragg peak is over half a perfect crystal's. Glassy ones have 0.15 to 0.4 of it, and some lie between.", "The hybrid's gaps of these glasses can miss those of real films by about 2 eV either way. Silica's is 9.9 eV against a measured 8.9 (Afanas'ev and Stesmans, 2000)."], "against_photoemission": "This very pair wasn't compared. In the check's HfO₂ on InGaAs₂, without the DFT melt, the insulator's conduction edge over the channel's valence edge is within 0.1 eV of one group's measured value, and the barrier for holes is 0.55 eV above what follows from that group's gap of the insulator. This design may miss by another amount.", "percent_of_stacks_with_a_gap": 100.0, "channel_gap_ev": 0.52, "values": {"electron_barrier_ev": 2.59, "hole_barrier_ev": 2.687, "insulator_gap_ev": 5.797, "density_g_cm3": 7.466, "optical_permittivity": 4.256}, "standard_errors_of_sampling": {"electron_barrier_ev": 0.136, "hole_barrier_ev": 0.087, "insulator_gap_ev": 0.108, "density_g_cm3": 0.045, "optical_permittivity": 0.032}, "standard_deviation_between_stacks_ev": 0.118, "with_the_glass_edges_from": {"r2scan": {"electron_barrier_ev": 1.986, "hole_barrier_ev": 1.782}, "hse06": {"electron_barrier_ev": 2.377, "hole_barrier_ev": 2.481}, "dielectric_dependent_pbe0_at_rest": {"electron_barrier_ev": 2.688, "hole_barrier_ev": 2.798}}, "partly_crystallised_but_counted_with_the_rest": {"stacks": "0 of 4", "cells_of_the_glass": "0 of 6"}, "without_the_dft_melt": {"electron_barrier_ev": 2.541, "hole_barrier_ev": 2.736}, "definitions": "The barrier for holes is the channel's valence edge less the insulator's, and that for electrons is the insulator's conduction edge less the channel's. By our own rule, the glass's valence edge passes over one filled level for every 20 anions, which in oxides usually puts it 0.2 to 0.7 eV under the highest, and with nitrogen can put it further. Its conduction edge passes over up to as many empty levels that are spread over fewer than ten atoms.", "run_times": ["r²SCAN and HSE06 on the channel's crystal in our DFT code (8 atoms): 279 s on 16 vCPUs (AMD EPYC).", "melt, quench and vibrations of the glass with PET-MAD, 6 runs (99 atoms): 1,323 to 3,395 s each on 4 vCPUs (AMD EPYC, Intel Xeon).", "r²SCAN relaxation of the glass in our DFT code, 6 runs (99 atoms): 97 to 280 s each on 16 vCPUs (AMD EPYC, Intel Xeon).", "levels of the glass in our DFT code, once with HSE06 and twice with dielectric-dependent PBE0, 6 runs (99 atoms): 339 to 911 s each on 16 vCPUs (AMD EPYC, Intel Xeon).", "melt and quench of the insulator on the channel with PET-MAD, 4 runs (235 atoms): 1,181 to 1,835 s each on 16 vCPUs (AMD EPYC).", "r²SCAN dynamics of the stack in our DFT code, 156 runs (235 atoms): 1,021 to 9,040 s each on 16 vCPUs (AMD EPYC, Intel Xeon).", "r²SCAN relaxation of the stack in our DFT code, 8 runs (235 atoms): 294 to 699 s each on 16 vCPUs (AMD EPYC, Intel Xeon)."]}